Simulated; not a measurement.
{"material": "amorphous SiO₂/largely crystalline HfO₂ with an oxide layer of 50% Be and 50% La, at 3.6×10¹⁴ cations/cm²", "family": "thinner and thicker dipole layers between amorphous silica and largely crystalline hafnia", "design": {"dopant": "La", "codopant": "Be", "share": 50, "cations": 4}, "added_cations_1e14_per_cm2": {"Be": 1.81, "La": 1.81}, "method": "Learned potentials made this structure. NEP89 quenched the two films, and PET-MAD relaxed them, and then, with every mass set to 25 u, melted the middle of the stack at 5000 K, held it at 3200 K for 4.5 ps, cooled it to 1400 K in 9 ps and then to 100 K, and relaxed it. r²SCAN at 500 eV (PAW, Γ point, dipole correction) then relaxed it for up to 12 steps, towards 0.12 eV/Å. Atoms tagged 0 stayed where the potentials put them, and those tagged 2 moved as one body. The undoped stacks' and crystalline oxides' values were calculated beforehand in the DFT code, with the same PAW files. A threshold shift is the vacuum step of a blank, which is the same stack with a layer of HfO₂, less this stack's. The blank's layer has as many cations as this one. What HSE06 adds to the blank is taken from a blank with eight. No cell was tested for whether bonds still join the silica to the hafnia.", "check_against_measurements": "At this dose the method failed its check. With La, Al and Y, mean shifts from the blank were 0.165 V off, where predicting no shift gives 0.166, though the three came out in the measured order. From the stack with no layer, which wasn't the check's zero, they were 0.05 V off. The measured values were interpolated or scaled from other doses, and the other elements and quantities are unchecked at this one. No measured shift was compared for Be. Measured with La alone, in other stacks: −55 mV for each 10¹⁴/cm² (Suarez-Segovia et al., IEEE Electron Device Letters), and −0.35 V from a cap of unknown dose (Sato et al., VLSI Symposium 2008).", "limits": "There is no silicon channel, gate metal or fixed charge, and the layer was put at the interface by hand. The potentials have no explicit long-range electrostatics. PET-MAD's energies favour large dipoles more than r²SCAN's do, so it probably exaggerates differences between layers. The slab's free faces can set its gap. The melt's height is fixed by an assumed volume for each oxide, which the added thickness mostly repeats.", "note": "This is one small glass. Its step scatters from glass to glass by 0.6 to 1.2 V, depending on the layer, so only the mean of many is a prediction. A state's shares are as the DFT code divides it among the atoms, and another division would give other shares.", "zero_of_the_shifts": "The blank only adds HfO₂ to HfO₂, which should shift nothing, yet its vacuum step lies 0.21 ± 0.05 V from that of the stack with no layer, for an unknown cause. So the zero of these shifts is unsure by about that much, and those from the blank were mostly more negative than the measured ones.", "threshold_shift_of_all_cells_V": {"mean": -0.301, "standard_error": 0.077, "cells": 127, "mean_from_the_stack_with_no_layer": -0.089}, "r2SCAN": {"vacuum_step_hafnia_less_silica_eV": -0.369, "slab_gap_eV": 4.208, "highest_filled_state_shares": {"O": 0.95, "Si": 0.0, "Hf": 0.04, "Be": 0.0, "La": 0.0}, "lowest_empty_state_shares": {"O": 0.56, "Si": 0.07, "Hf": 0.11, "Be": 0.01, "La": 0.26}, "threshold_shift_V": 0.078, "largest_force_left_eV_per_angstrom": 0.36, "dopants": {"Be": {"effective_coordination_number": 2.95, "oxygen_bond_angstrom": 1.54, "share_of_its_oxygens_on_Si": 0.0, "share_of_its_oxygens_on_Hf": 1.0}, "La": {"effective_coordination_number": 4.5, "oxygen_bond_angstrom": 2.358, "share_of_its_oxygens_on_Si": 0.3, "share_of_its_oxygens_on_Hf": 0.8}}, "Si_O_Si_bridges": 46, "oxygens_on_one_Si": 4, "O_O_bonds": 0}, "structure_from_the_learned_potentials": {"cell_angstrom": [10.5, 10.5, 27.0], "elements": "O O O O Si O O Si O Si O Si O O O O O Si Si O O Si Si Si O Si O O O Si O O O Si Si O O O Si O Si O O Si O Si O O Si O O O O O Si O O O O O O Si O Si Si O O O Si O O Si O O Hf O O O O O Hf O Hf Hf O O O Hf Hf O Hf Hf O O Hf Hf O O O O O O O O O Hf O O Hf Hf O O O O O O O Hf O O O Hf Hf Hf O Hf Hf O O O Hf O O O Hf O O O Hf O Hf O Hf O O Be O La O Be La O O", "tags": "111010101100111010101010011111110101000001110000000000011001110011110001112212122212112122222111111122121221212212112121112111222212211221112122111111111", "positions_angstrom": [[2.073, 5.819, 11.539], [7.688, 8.391, 9.366], [9.612, 2.762, 11.819], [5.884, 2.443, 5.319], [9.938, 1.724, 10.621], [0.564, 1.267, 5.234], [7.145, 1.793, 11.825], [8.22, 1.629, 8.119], [8.627, 6.058, 9.401], [2.706, 6.004, 10.023], [4.979, 0.571, 7.085], [3.121, 4.092, 7.502], [9.324, 1.357, 15.492], [0.31, 9.158, 9.549], [0.935, 8.26, 11.99], [8.508, 2.124, 5.08], [9.014, 8.756, 11.552], [9.2, 8.319, 5.696], [1.48, 8.349, 8.795], [8.0, 7.351, 5.09], [5.792, 0.975, 9.634], [5.835, 0.018, 8.338], [7.552, 8.502, 10.974], [1.862, 1.843, 8.596], [3.276, 1.653, 5.45], [4.184, 8.016, 8.808], [8.61, 1.794, 9.667], [3.125, 4.803, 9.005], [9.886, 6.04, 11.736], [0.814, 6.618, 12.313], [7.713, 4.478, 11.563], [1.482, 6.815, 9.315], [7.012, 6.582, 7.367], [8.434, 5.852, 11.025], [3.934, 6.487, 5.989], [2.929, 9.001, 9.093], [9.583, 1.3, 7.316], [5.411, 6.386, 5.295], [4.66, 1.943, 6.269], [0.157, 7.94, 5.047], [6.974, 6.236, 5.766], [10.27, 0.356, 11.43], [3.075, 1.563, 9.655], [8.085, 3.027, 12.32], [1.915, 0.639, 7.505], [9.534, 1.0, 5.712], [1.792, 3.168, 7.634], [2.84, 7.321, 5.13], [8.152, 7.243, 8.328], [7.395, 0.229, 7.931], [2.162, 9.77, 5.244], [4.149, 7.168, 7.431], [7.429, 4.682, 5.448], [3.195, 5.057, 6.214], [1.643, 8.293, 5.627], [6.142, 0.95, 16.171], [4.075, 6.942, 10.042], [9.048, 9.944, 5.445], [7.467, 2.858, 7.361], [7.288, 6.968, 11.532], [2.766, 2.766, 11.997], [6.091, 0.751, 11.205], [4.41, 3.12, 7.358], [1.981, 0.748, 5.859], [3.165, 1.363, 11.291], [0.622, 2.056, 9.61], [5.427, 9.011, 8.685], [2.32, 0.145, 11.907], [7.337, 3.072, 5.753], [9.196, 7.953, 7.299], [1.437, 8.235, 7.224], [10.467, 9.277, 11.131], [5.61, 8.677, 16.182], [1.062, 0.678, 16.601], [2.227, 0.526, 21.525], [0.475, 6.925, 21.949], [2.529, 8.699, 16.003], [2.231, 9.773, 19.941], [4.139, 3.35, 18.183], [5.728, 9.78, 19.937], [9.226, 0.527, 21.523], [5.728, 7.253, 20.138], [7.738, 2.224, 16.525], [5.727, 0.53, 21.522], [4.67, 1.031, 11.861], [7.556, 5.929, 18.11], [5.727, 2.003, 20.132], [2.799, 3.293, 13.874], [7.478, 8.367, 20.421], [7.478, 4.484, 21.894], [5.727, 5.779, 21.526], [0.479, 3.112, 20.423], [3.979, 4.484, 21.898], [0.344, 8.935, 17.814], [9.717, 10.06, 16.364], [0.444, 2.546, 16.152], [0.159, 9.001, 14.947], [4.128, 5.868, 18.073], [5.889, 6.208, 16.204], [8.512, 0.726, 17.747], [0.477, 4.482, 21.894], [9.228, 7.248, 20.128], [3.71, 8.456, 18.312], [7.48, 6.927, 21.948], [7.672, 8.722, 18.356], [7.478, 3.117, 20.42], [2.227, 7.245, 20.135], [3.612, 0.693, 17.547], [3.976, 8.365, 20.425], [9.408, 5.061, 17.846], [7.478, 9.734, 21.896], [0.476, 9.732, 21.892], [5.989, 3.524, 16.159], [2.228, 1.995, 20.133], [2.563, 6.145, 16.106], [0.674, 6.008, 17.669], [3.975, 6.925, 21.953], [4.366, 2.076, 16.489], [9.229, 1.998, 20.134], [7.437, 3.28, 18.275], [9.233, 3.781, 16.325], [2.384, 4.773, 17.736], [3.977, 3.116, 20.423], [5.858, 4.747, 17.847], [2.428, 3.423, 16.181], [2.265, 9.804, 17.778], [2.227, 5.776, 21.526], [5.727, 4.531, 19.939], [3.977, 1.675, 21.949], [3.979, 9.734, 21.898], [4.088, 7.405, 16.686], [7.476, 1.677, 21.947], [9.225, 9.776, 19.938], [7.916, 9.333, 15.768], [7.415, 7.569, 16.765], [9.228, 4.525, 19.937], [0.477, 1.674, 21.952], [0.909, 6.433, 13.914], [0.786, 7.215, 15.811], [9.218, 6.75, 16.237], [9.227, 5.778, 21.52], [0.568, 3.459, 18.167], [0.478, 8.362, 20.42], [2.23, 4.524, 19.942], [4.24, 4.632, 13.927], [6.453, 9.94, 15.994], [3.653, 1.663, 14.626], [6.286, 4.992, 14.161], [1.012, 2.377, 14.259], [8.356, 10.076, 18.672], [1.855, 10.456, 14.066], [7.755, 3.26, 13.868], [6.559, 9.685, 11.43]]}, "structure_after_r2SCAN": {"cell_angstrom": [10.5, 10.5, 27.0], "elements": "O O O O Si O O Si O Si O Si O O O O O Si Si O O Si Si Si O Si O O O Si O O O Si Si O O O Si O Si O O Si O Si O O Si O O O O O Si O O O O O O Si O Si Si O O O Si O O Si O O Hf O O O O O Hf O Hf Hf O O O Hf Hf O Hf Hf O O Hf Hf O O O O O O O O O Hf O O Hf Hf O O O O O O O Hf O O O Hf Hf Hf O Hf Hf O O O Hf O O O Hf O O O Hf O Hf O Hf O O Be O La O Be La O O", "tags": "111010101100111010101010011111110101000001110000000000011001110011110001112212122212112122222111111122121221212212112121112111222212211221112122111111111", "positions_angstrom": [[2.141, 5.766, 11.549], [7.681, 8.374, 9.384], [9.598, 2.7, 11.829], [5.884, 2.443, 5.319], [9.941, 1.715, 10.601], [0.564, 1.267, 5.234], [7.067, 1.814, 11.891], [8.22, 1.629, 8.119], [8.691, 6.064, 9.349], [2.761, 5.982, 10.017], [4.979, 0.571, 7.085], [3.121, 4.092, 7.502], [9.706, 2.025, 14.974], [0.255, 9.122, 9.464], [1.046, 8.255, 11.757], [8.508, 2.124, 5.08], [9.069, 8.641, 11.569], [9.2, 8.319, 5.696], [1.475, 8.32, 8.794], [8.0, 7.351, 5.09], [5.827, 0.947, 9.664], [5.835, 0.018, 8.338], [7.598, 8.471, 10.992], [1.862, 1.843, 8.596], [3.276, 1.653, 5.45], [4.183, 8.017, 8.808], [8.608, 1.852, 9.653], [3.16, 4.803, 8.986], [9.966, 6.012, 11.682], [0.88, 6.677, 12.234], [7.784, 4.452, 11.415], [1.52, 6.786, 9.326], [7.012, 6.582, 7.367], [8.527, 5.826, 10.955], [3.934, 6.487, 5.989], [2.917, 8.985, 9.113], [9.583, 1.3, 7.316], [5.411, 6.386, 5.295], [4.66, 1.943, 6.269], [0.157, 7.94, 5.047], [6.974, 6.236, 5.766], [10.14, 0.293, 11.303], [3.191, 1.664, 9.498], [8.081, 3.042, 12.285], [1.915, 0.639, 7.505], [9.534, 1.0, 5.712], [1.792, 3.168, 7.634], [2.84, 7.321, 5.13], [8.152, 7.243, 8.328], [7.395, 0.229, 7.931], [2.162, 9.77, 5.244], [4.149, 7.168, 7.431], [7.429, 4.682, 5.448], [3.195, 5.057, 6.214], [1.643, 8.293, 5.627], [6.465, 1.61, 15.756], [4.112, 6.936, 10.037], [9.048, 9.944, 5.445], [7.467, 2.858, 7.361], [7.353, 6.916, 11.524], [3.458, 3.198, 11.605], [6.086, 0.709, 11.241], [4.41, 3.12, 7.358], [1.981, 0.748, 5.859], [3.307, 1.674, 11.123], [0.649, 2.07, 9.623], [5.421, 9.014, 8.682], [2.081, 0.874, 11.771], [7.337, 3.072, 5.753], [9.196, 7.953, 7.299], [1.437, 8.235, 7.224], [10.463, 9.25, 11.062], [5.932, 9.358, 15.69], [1.417, 1.334, 16.071], [2.577, 1.214, 21.062], [0.825, 7.612, 21.487], [2.902, 9.359, 15.589], [2.58, 10.46, 19.478], [4.46, 4.027, 17.769], [6.078, 10.468, 19.475], [9.576, 1.215, 21.06], [6.078, 7.941, 19.676], [8.072, 2.883, 15.988], [6.077, 1.217, 21.059], [4.58, 0.801, 11.816], [7.866, 6.644, 17.681], [6.077, 2.691, 19.669], [3.124, 4.04, 13.384], [7.828, 9.054, 19.958], [7.828, 5.172, 21.432], [6.077, 6.467, 21.063], [0.829, 3.8, 19.96], [4.328, 5.171, 21.435], [0.688, 9.562, 17.282], [10.055, 10.735, 15.801], [0.789, 3.252, 15.671], [0.546, 9.592, 14.478], [4.479, 6.546, 17.637], [6.23, 6.875, 15.739], [8.896, 1.378, 17.223], [0.827, 5.17, 21.432], [9.578, 7.936, 19.666], [4.064, 9.145, 17.865], [7.83, 7.614, 21.485], [8.021, 9.425, 17.876], [7.828, 3.804, 19.958], [2.577, 7.933, 19.672], [3.909, 1.345, 17.02], [4.326, 9.052, 19.962], [9.68, 5.694, 17.389], [7.828, 10.422, 21.433], [0.826, 10.42, 21.429], [6.278, 4.205, 15.774], [2.577, 2.683, 19.671], [2.87, 6.84, 15.74], [0.963, 6.648, 17.302], [4.325, 7.613, 21.49], [4.7, 2.789, 16.07], [9.578, 2.686, 19.671], [7.847, 4.002, 17.781], [9.577, 4.459, 15.816], [2.716, 5.442, 17.307], [4.327, 3.803, 19.96], [6.201, 5.444, 17.418], [2.805, 4.106, 15.749], [2.602, 10.468, 17.352], [2.577, 6.463, 21.064], [6.077, 5.219, 19.477], [4.327, 2.363, 21.486], [4.329, 10.421, 21.436], [4.435, 8.071, 16.256], [7.826, 2.364, 21.484], [9.575, 10.464, 19.475], [8.244, 10.003, 15.257], [7.743, 8.256, 16.305], [9.578, 5.213, 19.474], [0.827, 2.361, 21.49], [1.01, 6.644, 13.814], [1.073, 7.859, 15.522], [9.521, 7.406, 15.832], [9.577, 6.466, 21.058], [0.902, 4.108, 17.692], [0.828, 9.049, 19.958], [2.58, 5.212, 19.479], [4.502, 5.457, 13.463], [6.784, 10.616, 15.534], [4.038, 2.45, 14.191], [6.568, 5.565, 13.757], [1.335, 3.268, 13.776], [8.758, 10.749, 18.177], [2.436, 11.07, 13.905], [7.797, 3.48, 13.793], [6.626, 9.662, 11.475]]}, "run_times": ["melt and quench of 2 cells with the learned potential PET-MAD, 64 runs (153 atoms): 1,815 to 4,744 s each on 4 vCPUs (AMD EPYC, Intel Xeon).", "r²SCAN relaxation, 127 runs (153 atoms): 96 to 649 s each on 16 vCPUs (AMD EPYC, Intel Xeon).", "HSE06 single point, 4 runs (153 atoms): 370 to 755 s each on 16 vCPUs (AMD EPYC, Intel Xeon)."]}